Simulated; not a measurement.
{"formula": "GdY3V4O16", "space_group": "C222", "property": "Bader charges", "method": {"name": "r²SCAN, with Bader's analysis of the density", "program": "our DFT code", "known_error": "In our tests on over 100 crystals, our DFT code's and VASP's mean charges of an element differed by 0.01 e in the median, and by about 0.3 e at most, in perchlorates, where our DFT code's match a calculation with all the electrons."}, "notes": ["A Bader charge is not an oxidation state: in a salt it's usually smaller, and in an alloy it also counts how the atoms share the space.", "Our own script averages the atoms' charges, and gives any maximum of the density on a bond between two like atoms of a non-metal or metalloid to those atoms.", "The remaining notes are on the crystal's structure and ground state.", "In a wide-gap oxide of Ti, V, Nb, Ta, Mo or W, the gap in r²SCAN is typically 0 to 15% below the measured edge of absorption, by our tests.", "r²SCAN can choose the wrong magnetic order, or give one to a crystal that really has none."], "caution": "The crystal's structure or ground state is in some doubt; see the notes after the results.", "structure": {"cell": {"a": 6.298, "b": 10.111, "c": 10.114}, "sites": [["Gd", "2a", 0, 0, 0], ["Y", "2c", 0.5, 0, 0.5], ["Y", "4k", 0.25, 0.25, 0.2511], ["V", "2b", 0, 0.5, 0], ["V", "2d", 0, 0, 0.5], ["V", "4k", 0.25, 0.25, 0.7475], ["O", "8l", 0.0759, 0.1591, 0.8394], ["O", "8l", 0.0763, 0.3421, 0.6564], ["O", "8l", 0.1717, 0.4076, 0.0923], ["O", "8l", 0.1733, 0.0918, 0.4081]], "relaxed_in": "r²SCAN", "starting_structure": "a calculated one from the Materials Project"}, "values": {"mean_charges_e": {"Gd": 2.25, "Y": 2.32, "V": 2.27, "O": -1.14}, "mean_basin_volumes_Å3": {"Gd": 13.8, "Y": 12.0, "V": 7.4, "O": 15.1}}, "ground_state": {"method": "r²SCAN", "program": "our DFT code", "energy_above_hull_meV_per_atom": 1, "magnetic_order": "ferromagnetic", "kind_of_order_is_decided_in_this_method": false}, "notes_on_the_results": {"notes": ["The remaining notes are on the crystal's structure and ground state.", "The magnetic order is undecided, since the lowest states are too close to rank with confidence."]}, "run_times": {"this_property": ["Our DFT code, r²SCAN single point with Bader charges (24 atoms, 128 k-points, spin-polarised): 1.8 min on 16 vCPUs (Intel Xeon)."]}}